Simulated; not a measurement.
{"film": "amorphous In–Ga–Zn oxide (In:Ga:Zn = 3:2:1)", "defect": "one added H", "series": "Added H atoms in amorphous In–Ga–Zn oxide (In:Ga:Zn = 3:2:1), from site to site", "method": "Plane-wave PAW DFT in our DFT code, at the one k-point (¼, ¼, ¼) and at the film's own fixed lattice. r²SCAN found the structures, with the middle of a smooth cutoff at 330 eV in the searches and then at 540 eV. HSE06, DD-PBE0 and HISS are single points at those structures, at 510 eV. DD-PBE0 has 1/ε∞ = 0.267 of exact exchange, by the film's calculated ε∞, and HISS is a double range-separated hybrid. An even number of electrons was relaxed without spin, and then tested for a lower magnetic state in r²SCAN, but in the hybrids only at saddles with a narrow gap. \"HSE06, relaxed\" is no single point, but has each structure converged again in HSE06. At each charge DFT relaxed starting structures about the site, and for a full shell that stayed there a learned potential proposed more. The lowest form at the site was taken, which needn't be the lowest in the cell. Where hops were searched, it then settled, step by step, into any lower minimum that it reaches with its electrons kept, either over less than 0.2 eV or, if that minimum is no hop away, by a way no higher than its lowest hop. Values are for the settled form unless they say otherwise. H was searched throughout one sphere, of radius 3.5 Å about an O, so its forms lie at different places. At +1 it's a hydroxyl. At −1 it was searched as H⁻ on metal, and separately as a hydroxyl beside two electrons that metals trap within 4.2 Å of the H, and a level takes the lower of those in each method unless it says otherwise. That second search mostly began by drawing two metals together as the O between them made way. It had no learned potential, hops or settling, so how fast its form arises is unknown, and charge 0 wasn't started from it. A formation energy has the Fermi level at the conduction edge, counts O from ½O₂ and H from ½H₂ at rest, and has Kumagai and Oba's correction for a charge's images. A level (q/q′) is the Fermi level at which those charges tie. Levels are counted from the same method's conduction edge in the perfect cell, with its atoms at rest, so a negative one is in the gap and a positive one in the band. That edge is at Γ, from a 2×2×2 mesh. Electrons that spread over more than a quarter of the atoms are the band's, and give no value. Atoms' shares and charges, lengths and harmonic wavenumbers are r²SCAN's. A free energy adds the ideal gas and three modes for each atom that comes or goes, and no other change in the film's vibrations or edges. To see whether the glass itself had relaxed, each full shell's form was undone, with any missing O put back in the best of up to 25 holes. A form one hop away wasn't, and may include such a gain. It's the end of one of the lowest few hops, and others may end lower. In, Ga and Zn count as bonded to O within 2.65, 2.35 and 2.5 Å, and to H within 2.45, 2.2 and 2.25. A bond to O is broken or made if it passes that by 0.15 Å on both sides. Coordinates are in Å from the O, the vacant site, the H or the middle of two H.", "film's_making": "The film is modelled by 8 cubic, periodic and stoichiometric cells of 174 atoms, with no surface and no hydrogen of their own. A learned potential cooled each from a melt, at 10 K/ps from 1,900 to 700 K, at no pressure. r²SCAN relaxed the cells to zero pressure, though a cube keeps a shear stress of about 1 GPa, and aged them: it put a vacancy (neutral, and +2) or a proton at each O, or a hydride beside each metal atom, relaxed, undid that and relaxed again, and kept any form that was over 0.04 eV lower with no O–O or metal–metal bond. A wider search can still find lower ones. A sputtered or ALD film isn't made so, and its structure may differ.", "known_errors": "At 34 sites r²SCAN's search was repeated with twice the effort and another seed. Of their 60 forms, 49 kept their energy within 0.05 eV. Seven came out lower, by up to 0.4 eV (about 30% of r²SCAN's gap), and four higher, by up to 0.75. Forms in five compositions were relaxed again in cells eight times as large, in r²SCAN at the lower cutoff and with no new search. Some bare vacancies then gave their electrons to the band, and fell by 0.4 to 1.5 eV (30% of r²SCAN's gap or more), so the small cell can hold forms that a film wouldn't. They were all three neutral ones whose filled level lay within 0.3 eV of the conduction edge, three of 13 from there to 0.7, and seven of nine at +1 within 0.6, but none of 13 deeper forms. With electrons kept at the defect, 39 levels moved by 0.05 eV (root mean square; 4% of that gap), and 81 formation energies by 0.06, but 20 others, in which more than five atoms move over 0.5 Å, by 0.18 (15%). At the same structures, 16 r²SCAN levels differed in VASP by 0.04 eV, and 40 formation energies by 0.07 (root mean squares; 3 and 5% of the gap). From each method's conduction edge, 29 levels lay on average 0.57 eV higher in r²SCAN than in the RPA with G₀W₀'s edge, and 0.40 higher in HSE06 (19 and 14% of G₀W₀'s gap). DD-PBE0's and HISS's differed from the RPA's by 2 and 5% of it (root mean squares), though their gaps are 17% wider. Those tests were made before the hydroxyl was searched at −1. With about twice the starts its energy stayed within 0.05 eV at 17 of 24 sites, fell at six, by up to 0.3 eV (about 25% of r²SCAN's gap), and rose at one, by 0.4. A site then also starts from the whole cell's other minima, which lowered about one in eight, by a median of 0.3 eV and up to 1.2. Others may be missed by as much. In cells eight times as large, 20 forms with two electrons trapped beside one H were relaxed again too. Five of the nine whose filled level lay over r²SCAN's conduction edge or within 0.3 eV of it gave them to the band, but none of 11 deeper ones. With their electrons kept, their levels moved by 0.05 eV (root mean square; 3% of r²SCAN's gap). With the hydroxyl, 13 r²SCAN levels differed in VASP by 0.02 eV (2% of the gap), and 11 lay on average 0.57 eV over the RPA's, HSE06's 0.36 over, DD-PBE0's 0.04 under and HISS's 0.06 over (19, 12, 1 and 2% of G₀W₀'s gap). The correction for images puts its whole charge at the H, which by a model of two point charges lowers its level by about 0.02 eV.", "lab_check": "We found no measured thermodynamic level or formation energy of this defect in an amorphous film, so those and their trends with composition are unchecked. r²SCAN and HSE06 make H a shallow donor in crystalline ZnO, In₂O₃ and β-Ga₂O₃, as H or muonium is observed to be, while DD-PBE0 and HISS put its (+1/−1) level 0.3 eV under β-Ga₂O₃'s conduction edge. In dense amorphous InGaZnO₄ each method makes the lowest H⁺ stabler than the lowest H⁻ up to the conduction edge, in all eight cells, and in HSE06 no neutral atom was stable at any of 58 sites, as measured carriers and muons imply. A hydroxyl beside two trapped electrons, which was searched after that check, is stabler than the cell's lowest H⁺ at the edge in one of them in DD-PBE0 and HISS, and in none in r²SCAN or HSE06. With no bar set, H⁻'s filled level there (at the 50 or so sites where it stood out from the valence band) was on average 27% shallower in HSE06 than a measured state that grows with H but may be OH's, and 3 to 6% deeper in HISS and DD-PBE0. Five of hydrogen's harmonic wavenumbers in crystalline ZnO and In₂O₃ were 5.3% from measured ones in r²SCAN (root mean square, with the stretches' anharmonicity taken out), which just misses our bar of 5%. HSE06's gap of amorphous InGaZnO₄ is 21% under measured ones, and DD-PBE0's and HISS's are 8 to 9% over.", "cell": {"atoms": "In36 Ga24 Zn12 O102", "side_Å": 13.03, "film's_density_g/cm³": 6.15}, "site": "cell 4, site 166, an O that was chosen at random, apart from its cell's others", "cell's_gap_eV": {"r²SCAN": 1.33, "HSE06": 2.38, "DD-PBE0": 3.24, "HISS": 3.36, "HSE06, relaxed": 2.49}, "calculated_static_permittivity_in_the_correction": 14.0, "charges": [{"charge": "+1", "starting_structures": "55, of which 7 went to another place or bonding", "hydrogen_is": "a hydroxyl", "hydrogen": [{"nearest_O_Å": 0.99, "next_O_Å": 1.9, "between_those_O_Å": 2.83, "nearest_O's_metals": "Ga at 1.95 Å (4 O), In at 2.20 Å (5 O), In at 2.35 Å (6 O)", "Bader_charge_e": 0.62}], "from_the_chosen_site_Å": 2.75, "film's_change": {"furthest_move": "O by 0.35 Å"}, "atoms_within_3.5_Å_xyz": "H 0.00 0.00 0.00; O 0.55 0.80 0.20; O -0.49 -1.83 0.05; O -2.20 0.72 0.13; Ga 2.30 -0.01 0.53; In -0.86 1.79 1.57; O 1.34 -0.44 -2.25; In 1.40 1.74 -1.77; O 2.21 -1.79 0.48; In -2.48 -1.50 -0.52; In 0.57 -2.42 -1.61; O -0.62 1.68 -2.42; O -0.70 0.36 2.97; Ga -2.21 1.94 -1.32; O -1.45 -1.52 -2.50; O 3.13 1.14 -0.62; O 2.53 0.49 2.24; In 0.52 -3.05 1.47", "H's_wavenumbers_cm⁻¹": [3292, 1105, 871], "formation_energy_eV": {"r²SCAN": -0.76, "HSE06": -0.58, "DD-PBE0": -0.22, "HISS": -0.22, "HSE06, relaxed": -0.54}, "of_which_the_images'_correction_in_r²SCAN_eV": 0.11, "to_add_for_a_free_energy_eV": {"for its H, against 0.05 bar of H₂": {"100 °C": 0.44, "250 °C": 0.57}}}, {"charge": "0", "searched_without": "any start from the hydroxyl beside trapped electrons, which with one electron may be a form too, and the lowest", "starting_structures": "2, of which 1 trapped their charge elsewhere in the film and 1 gave electrons to the conduction band", "no_form": "r²SCAN found none here, and the hybrids weren't tried."}, {"charge": "−1", "searched_as": "H⁻ on metal", "starting_structures": "45, of which 7 went to another place or bonding and 8 gave electrons to the conduction band", "hydrogen_is": "H on metal", "hydrogen": [{"nearest_O_Å": 2.654, "its_metals": "Ga at 1.59 Å (5 O)", "Bader_charge_e": -0.43}], "from_the_chosen_site_Å": 3.43, "film's_change": {"furthest_move": "In by 0.98 Å", "move_over_0.5_Å": "1 In and 1 O", "bonds_broken": "2 In–O", "bonds_made": "1 In–O"}, "atoms_within_3.5_Å_xyz": "H 0.00 0.00 0.00; Ga 1.04 1.00 0.68; O 2.64 0.07 -0.25; O -2.49 0.64 0.81; O 0.73 2.61 -0.43; O 1.56 -0.17 2.26; Ga -2.76 0.24 -0.94; O -1.69 1.29 -2.06; O -0.40 1.88 2.27; In 2.08 -1.17 -1.83; O -0.56 -3.25 0.15; O -2.79 -1.58 -1.07; O 1.65 0.77 -2.84; Zn -0.21 0.93 -3.33; Ga -2.08 2.27 1.65", "H's_wavenumbers_cm⁻¹": [1755, 724, 657], "highest_filled_Kohn–Sham_level_with_over_8%_on_H,_where_near_or_over_the_valence_edge_eV": {"r²SCAN": -1.23, "HSE06": -2.07, "DD-PBE0": -2.91, "HISS": -2.91, "HSE06, relaxed": -2.15}, "formation_energy_eV": {"r²SCAN": 0.99, "HSE06": 0.79, "DD-PBE0": 0.41, "HISS": 0.3, "HSE06, relaxed": 0.73}, "of_which_the_images'_correction_in_r²SCAN_eV": 0.1, "to_add_for_a_free_energy_eV": {"for its H, against 0.05 bar of H₂": {"100 °C": 0.31}}}, {"charge": "−1", "searched_as": "a hydroxyl beside two trapped electrons", "starting_structures": "93, of which 43 gave electrons to the conduction band, 9 went to another place or bonding and 8 trapped their charge elsewhere in the film", "hydrogen_is": "a hydroxyl", "hydrogen": [{"nearest_O_Å": 0.968, "next_O_Å": 2.75, "between_those_O_Å": 2.94, "nearest_O's_metals": "Zn at 2.20 Å (4 O), In at 2.24 Å (6 O), In at 2.26 Å (5 O)", "Bader_charge_e": 0.55}], "trapped_electrons": {"of_the_highest_filled_level": "In with 3 O has 28% (and gains 0.79 e), In with 5 O has 11% (and gains 0.25 e)", "closest_of_those_metals": "In–In at 2.90 Å, against 3.65 in the perfect film"}, "from_the_chosen_site_Å": 2.69, "film's_change": {"furthest_move": "O by 1.64 Å", "move_over_0.5_Å": "2 O, 1 In and 1 Ga", "bonds_broken": "3 In–O and 1 Ga–O", "bonds_made": "1 In–O and 1 Zn–O"}, "atoms_within_3.5_Å_xyz": "H 0.00 0.00 0.00; O 0.15 -0.35 -0.89; In -1.15 -2.17 -0.86; Zn 0.09 1.38 -2.24; In 2.40 -0.48 -1.10; O -0.30 -2.53 1.03; Ga -2.59 0.97 -0.19; O -2.69 -0.84 -0.21; O -1.49 2.04 -1.28; O -2.11 1.25 1.56; O 2.81 0.84 0.57; O 0.82 2.87 0.21; Ga 1.44 2.03 1.70; O 2.61 -1.91 0.59; O 2.02 1.52 -2.13", "H's_wavenumbers_cm⁻¹": [3717, 837, 609], "trapped_electrons'_Kohn–Sham_level_eV": {"r²SCAN": -0.29, "HSE06": -0.8, "DD-PBE0": -1.57, "HISS": -1.26, "HSE06, relaxed": -0.9}, "formation_energy_eV": {"r²SCAN": 0.48, "HSE06": 0.23, "DD-PBE0": -0.14, "HISS": -0.19, "HSE06, relaxed": 0.16}, "of_which_the_images'_correction_in_r²SCAN_eV": 0.08, "relaxed_at_+1,_in_r²SCAN_at_the_lower_cutoff": {"over_the_form_given_at_+1_eV": 0.84, "film's_furthest_atom_from_its_first_place_Å": 1.33}}], "level_(+1/−1)_from_the_conduction_edge_eV": {"r²SCAN": 0.62, "HSE06": 0.41, "DD-PBE0": 0.04, "HISS": 0.02, "HSE06, relaxed": 0.35}, "that_level_with_each_form_at_−1_eV": {"searched as H⁻ on metal": {"r²SCAN": 0.88, "HSE06": 0.69, "DD-PBE0": 0.31, "HISS": 0.26, "HSE06, relaxed": 0.63}, "searched as a hydroxyl beside two trapped electrons": {"r²SCAN": 0.62, "HSE06": 0.41, "DD-PBE0": 0.04, "HISS": 0.02, "HSE06, relaxed": 0.35}}, "stable_charge_at_the_conduction_edge,_before_any_hop": {"r²SCAN": "+1", "HSE06": "+1", "DD-PBE0": "+1", "HISS": "+1", "HSE06, relaxed": "+1"}, "those_methods_agree_on_it": true, "repeats": [{"method": "Exact exchange with RPA correlation in our DFT code, on r²SCAN's orbitals, with a screening cutoff of 200 eV and at the same k-point and structures. The program warns of so coarse a mesh, but in one InGaZnO₄ cell a 2×2×2 one moved a level and two barriers by under 0.01 eV (about 1% of a barrier). The gap and the edge are G₀W₀'s, on r²SCAN, with a 2×2×2 mesh and a screening cutoff of 100 eV, and the images' correction is r²SCAN's.", "cell's_gap_eV": 2.68, "level_(+1/−1)_with_the_first_form_at_−1,_from_the_conduction_edge_eV": 0.25}], "notes": ["In the second form at −1, in r²SCAN, the highest filled level lies over the conduction edge or within 0.3 eV of it, so in a larger cell the band may take its electrons."], "note_on_the_runs": "A run of rough relaxations has up to four, with the time of all and the steps of the longest.", "run_times": ["rough r²SCAN relaxations of a search, in our DFT code, 30 runs (174 to 175 atoms): 73 to 791 s each on 8 vCPUs (AMD EPYC, Intel Xeon).", "relaxations with a learned potential, and not DFT, 2 runs (175 atoms): 7 to 8 s each on one shared H100.", "r²SCAN relaxation and single point, in our DFT code, 3 runs (175 atoms): 197 to 290 s each on 8 vCPUs (AMD EPYC).", "single points in HSE06, DD-PBE0, HISS, with the search for lower states, in our DFT code, 3 runs (174 to 175 atoms): 38 to 39 s each on one H200.", "HSE06 relaxation and single point, in our DFT code, 3 runs (174 to 175 atoms): 21 to 23 s each on one H200.", "r²SCAN force constants by finite differences, in our DFT code, 3 runs (175 atoms): 316 to 671 s each on 8 vCPUs (AMD EPYC, Intel Xeon).", "the molecule H₂ in each method, in our DFT code (2 atoms): 179 s on 8 vCPUs (AMD EPYC).", "rough r²SCAN relaxations of a search, in our DFT code, 26 runs (174 to 175 atoms): 172 to 3,004 s each on 4 vCPUs (AMD EPYC, Intel Xeon).", "single points in HSE06, DD-PBE0, HISS, with the search for lower states, in our DFT code (175 atoms): 51 s on one H100.", "HSE06 relaxation and single point, in our DFT code (175 atoms): 30 s on one H100.", "single point with r²SCAN, then GW, in our DFT code (174 atoms): 38 s on one H200.", "single point with r²SCAN, then the RPA, in our DFT code, 2 runs (175 atoms): 90 to 94 s each on one H200.", "rough r²SCAN relaxations of a search, in our DFT code (174 atoms): 7 s on one H200.", "r²SCAN relaxation and single point, in our DFT code (174 atoms): 12 s on one H200.", "single points in r²SCAN, HSE06, DD-PBE0, HISS, with the search for lower states, in our DFT code (174 atoms): 120 s on one H200.", "single points in HSE06, with the search for lower states, in our DFT code (174 atoms): 36 s on one H200."]}